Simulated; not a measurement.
{"formula": "Ca5Al6O14", "space_group": "Cmc2_1", "property": "piezoelectric response", "method": {"name": "r²SCAN, from the Berry phases and stresses of strained cells, the Born charges and the vibrations at Γ, at 0 K", "program": "dft", "known_error": "In our tests of r²SCAN on three crystals like wurtzite, d₃₃ was 2 to 20% from the measured one, and a soft crystal's coefficients, or those whose electrons' and atoms' parts largely cancel, can be much further off."}, "notes": ["The coefficients are the independent ones of one domain, in Voigt's notation, with x along a and y in the plane of a and b. e is for a held strain, and d for a free crystal.", "The remaining notes are on the crystal's structure and ground state.", "The gap in r²SCAN is typically 20 to 30% too narrow, by our tests."], "structure": {"cell": {"a": 11.264, "b": 10.977, "c": 10.283}, "sites": [["Ca", "4a", 0, 0.0245, 0], ["Ca", "8b", 0.1416, 0.3182, 0.0423], ["Ca", "8b", 0.1586, 0.3936, 0.4917], ["Al", "4a", 0, 0.201, 0.3019], ["Al", "4a", 0, 0.4988, 0.7785], ["Al", "8b", 0.1435, 0.1459, 0.7325], ["Al", "8b", 0.2442, 0.0985, 0.2657], ["O", "4a", 0, 0.1272, 0.6737], ["O", "4a", 0, 0.1987, 0.1329], ["O", "4a", 0, 0.3544, 0.3528], ["O", "4a", 0, 0.4929, 0.1093], ["O", "8b", 0.1271, 0.4358, 0.8562], ["O", "8b", 0.1263, 0.1317, 0.3703], ["O", "8b", 0.1593, 0.1488, 0.9015], ["O", "8b", 0.2152, 0.2767, 0.6656], ["O", "8b", 0.2261, 0.0249, 0.6566]], "relaxed_in": "r²SCAN", "starting_structure": "a measured one from the Crystallography Open Database"}, "values": {"largest_longitudinal_e_C_per_m2": 0.12, "largest_longitudinal_d_pC_per_N": 2.4, "largest_shear_d_pC_per_N": 6.7, "size_of_hydrostatic_d_pC_per_N": 0.3, "largest_longitudinal_g_mV_m_per_N": 29.3, "largest_thickness_coupling_k2_percent": 0.1, "largest_shear_thickness_coupling_k2_percent": 1.2, "largest_clamped_film_e31f_C_per_m2": 0.24, "largest_harvesting_figure_GPa": 0.7, "e_C_per_m2": {"e15": -0.17, "e24": -0.04, "e31": 0.06, "e32": -0.11, "e33": -0.04}, "d_pC_per_N": {"d15": -6.7, "d24": -0.7, "d31": 0.6, "d32": -0.7, "d33": -0.2}, "elastic_constants_GPa": {"C11": 204, "C12": 74.6, "C13": 68.2, "C22": 209, "C23": 58.9, "C33": 198, "C44": 56.8, "C55": 25.2, "C66": 47.3}}, "ground_state": {"method": "r²SCAN", "program": "dft", "energy_above_hull_meV_per_atom": 0, "magnetic_order": "none"}, "notes_on_the_results": {"notes": ["The longitudinal e is largest in size along (x, y, z) = (0.78, 0.00, 0.63), at −0.12 C/m². Of that, −0.06 comes from the electrons with the atoms held, and −0.06 from the atoms' shifts, to which the vibration at 160 cm⁻¹ (63% Ca and 31% O, by kinetic energy) gives −0.16.", "A plate's most nearly longitudinal thickness vibration has a coupling k² of up to 0.1%, with the plate's normal along (x, y, z) = (0.70, 0.00, 0.71). Along it, the static permittivity with the cell held is 8.7, and the stiffness against stretching is 160 GPa. A shear thickness vibration's k² is up to 1.2%, with the normal along a.", "In a film that its substrate holds in the plane, the transverse coefficient e₃₁,f, which is the charge on its faces for a stretch in the plane, is up to 0.24 C/m² in size, with the film's normal along (x, y, z) = (0.91, 0.00, 0.42). The harvesting figure e₃₁,f²/ε is up to 0.7 GPa, with the normal along (x, y, z) = (0.89, 0.00, 0.45), where the film's relative permittivity is 9.7.", "In size, the largest longitudinal d is 2.4 pC/N, along (x, y, z) = (0.81, 0.00, 0.59). The largest voltage coefficient g of a plate with electrodes on its faces, which is d over the free crystal's permittivity, both along its normal, is 29.3 mV m/N, along (x, y, z) = (0.77, 0.00, 0.64). The largest shear coefficient of any cut is 6.7 pC/N in size, with the field along a, and the shear in a plane that contains the field. The hydrostatic coefficient, which is the polarisation that an equal pressure on all sides gives, is 0.3 pC/N in size. For a field along the polar axis, in whichever sense gives the larger result, the least of the three principal strain coefficients is −0.6 pC/N. That is no further from zero than its error of 0.8 pC/N, so its sign isn't settled."]}, "run_times": {"this_property": ["r²SCAN DFPT Γ-point phonons, permittivity and Born charges with their ground state (50 atoms, 16 k-points, 64-point k-mesh for the field's response in a reduced basis): 28 min on 16 vCPUs (AMD EPYC).", "r²SCAN single point with Berry-phase polarisation, 7 runs (50 atoms, 48 k-points): 63 s to 2.3 min each on 16 vCPUs, summing to 11 min.", "Together these used 10 vCPU-hours."]}}